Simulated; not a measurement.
{"layers_of": "CN", "formula": "CN", "series": "Only the coverage changes.", "face": "PtSi(011)", "about": "Part of a network of reactions for the thermal atomic layer deposition of PtSi on itself. The slab was cut from the crystal at rev-vdW-DF2's lattice (a = 5.657, b = 3.626, c = 5.967 Å), and is 8.2 Å thick, with its lowest 50% of atoms held and Si outermost. In rev-vdW-DF2 it had the lowest surface energy of 37 endings of 9 low-index faces that aren't polar, each in its smallest cell, at chemical potentials midway between those of the film's equilibria with its two neighbouring solids. In rev-vdW-DF2's tests of this slab with Cl, CO and an adatom, a finer k-mesh than the energies' moved an energy of adsorption by up to 0.02 eV (1.4%), and more held layers by 0.11 eV (9.7%), where the percentages are of those energies' mean size.", "method": "Plane-wave PAW DFT in our DFT code. rev-vdW-DF2 made the structures and vibrations, from starts that learned potentials proposed, and r²SCAN+rVV10, optB88-vdW and RPBE are single points on those structures. optB88-vdW is close kin to rev-vdW-DF2, so their agreement shows little. RPBE has no dispersion, so it binds large fragments too weakly, to the slab and to each other. A star marks what is adsorbed. Energies are electronic, with no zero-point energy unless they say so. PET-MAD ran with D3 dispersion. The slab is Pt48Si48, with its lowest 48 atoms held, in a cell of 1.58 nm² by 25 Å, with a dipole correction. Its k-mesh is 2×2 shifted for structures and 2×2 shifted for energies, which are extrapolated from a Gaussian smearing of 0.2 eV. Each energy had a search for lower electronic states. rev-vdW-DF2's also tested for a magnet, and the other methods have spin only where it found one. Each layer is the lowest that was found with every copy whole and touching the slab, and with no atom of the slab over about 1.8 Å from its site. It has to repeat with the cell, so an order that doesn't fit is missed. Copies may not come within bonding distance, of about 1.25 single bonds, except by metal, Si or B atoms, or as bare P. Nothing here tests a layer against breaking up, or against a compound of the film.", "known_errors": ["Against 9 binding energies of H, O and small molecules on Ru, Rh and Ir, derived from measurements, the mean absolute error was 0.33 eV (29% of the mean size) in rev-vdW-DF2, 0.49 (43%) in r²SCAN+rVV10, 0.33 (29%) in optB88-vdW and 0.29 (25%) in RPBE. In rev-vdW-DF2, all of them were too strong. RPBE's error is mostly that of NH₃ and two alkanes, which it binds too weakly or not at all. In rev-vdW-DF2, 7 differences between them of over 0.2 eV (0.61 on average) were 25% off, and 100% had the right sign. So rev-vdW-DF2 missed our pass mark (0.2 eV and 25%, with differences under 50% off and 85% right in sign). Trends between faces are barely tested. No measured case had a halogen, a precursor or a large ligand, or was on Mo or a compound.", "Against the 7 densest layers seen in vacuum on Ru and Rh, the mean absolute error was 0.10 of a layer (17% of the mean size) in rev-vdW-DF2, 0.14 (23%) in r²SCAN+rVV10, 0.10 (17%) in optB88-vdW and 0.08 (14%) in RPBE. Ours end where one more molecule binds by under 30 kT, partly at assumed temperatures, and Cl's and Br's were 56% and 31% too dense in rev-vdW-DF2, though slow sticking may limit the measured ones. Against 2 measured falls of binding with coverage on Ru, the mean absolute error was 0.18 eV (41% of the mean size) in rev-vdW-DF2, 0.15 (34%) in r²SCAN+rVV10, 0.18 (40%) in optB88-vdW and 0.07 (16%) in RPBE. So rev-vdW-DF2 met our pass mark (20% in the layers, and 0.2 eV and 50% in the falls). No measured case was of a large ligand, or on Mo or a compound.", "For 42 random fragments and faces, a search twice as long from another seed differed by 0.010 eV a copy on average over 216 counts (4% of their mean change with coverage), and 0.24 at worst, where no atom of the slab had moved by over 0.8 Å. Where one had, it was 0.037 eV a copy on average over 69 counts (11% of their mean change with coverage), and 0.23 at worst.", "In 54 random cases with no spin in the narrower cells, VASP's r²SCAN+rVV10 gave the changes in a copy's mean energy with coverage within 0.011 eV of this program's on average (2.4% of their mean size), and 0.05 eV at worst."], "search": "At each count the learned potential PET-MAD began 80 to 112 relaxations, of ordered and random arrangements and of changes to the lowest. Another learned potential also ranked the lowest, with short anneals. DFT relaxed up to 4 of each count, and a lower one may exist.", "reaction": "CH4(g) + NH3(g) → CN* + 3.5 H2(g)", "how_to_read": "A further copy's energy is the mean for those added since the row before. Structures have z from the clean slab's highest atom. Only the last listed copy vibrates, with everything else still, and it needn't be a typical one.", "clean_face_in_rev-vdW-DF2": {"sides_Å": [[13.3, 0.0], [-5.96, 11.88]], "repeats_of_its_smallest_cell": 4, "work_function_eV": 5.07, "highest_atoms_Å": "Si 3.23 7.17 -1.88; Si -1.58 10.14 -1.88; Si 8.04 4.20 -1.88; Si -0.44 1.22 -1.88; Si 4.39 10.55 -1.88; Si 5.53 1.64 -1.88; Si 9.20 7.59 -1.88; Si 0.72 4.61 -1.88; Pt 5.21 8.37 -1.12; Pt 0.40 11.34 -1.12; Pt 10.02 5.40 -1.12; Pt 1.54 2.43 -1.12; Pt 10.53 0.98 -1.12; Pt 5.72 3.95 -1.12; Pt -3.91 9.89 -1.12; Pt 0.90 6.92 -1.12; Pt 7.83 1.90 -0.97; Pt 3.02 4.87 -0.96; Pt 6.69 10.82 -0.96; Pt -1.80 7.84 -0.97; Pt 2.43 9.34 -0.97; Pt 3.58 0.42 -0.97; Pt 7.24 6.37 -0.97; Pt -1.24 3.40 -0.97; Si 0.15 9.08 0.00; Si 1.30 0.17 0.00; Si 4.96 6.11 0.00; Si 9.77 3.14 0.00; Si 2.66 11.63 0.00; Si 3.81 2.72 0.00; Si 7.48 8.66 0.00; Si -1.00 5.69 -0.01"}, "layers": [{"copies": 1, "per_nm²": 0.6, "each_further_copy_eV": {"rev-vdW-DF2": 2.29, "r²SCAN+rVV10": 2.5, "optB88-vdW": 2.14, "RPBE": 2.49, "range": "0.36 eV, 15% of their mean size (0.36 eV without RPBE)", "signs": "agree"}, "in_rev-vdW-DF2": {"copies_by_their_bonds": {"C to 1 Si": 1}, "bonds_to_the_slab_Å": {"C–Si": "1.84"}, "mean_bader_charge_e": -0.84, "work_function_eV": 5.58, "largest_move_of_a_slab_atom_Å": 0.1, "the_last_copy's_wavenumbers_cm-1": "54 61 299 317 422 2171", "structure_Å": "C 7.85 8.43 1.69; N 8.07 8.26 2.82"}}, {"copies": 4, "per_nm²": 2.5, "each_further_copy_eV": {"rev-vdW-DF2": 2.37, "r²SCAN+rVV10": 2.56, "optB88-vdW": 2.23, "RPBE": 2.58, "range": "0.35 eV, 14% of their mean size (0.33 eV without RPBE)", "signs": "agree"}, "mean_of_all_copies_eV": {"rev-vdW-DF2": 2.35, "r²SCAN+rVV10": 2.55, "optB88-vdW": 2.2, "RPBE": 2.56}, "in_rev-vdW-DF2": {"copies_by_their_bonds": {"C to 1 Si": 4}, "bonds_to_the_slab_Å": {"C–Si": "1.83"}, "to_the_nearest_other_copy_Å": "5.45", "mean_bader_charge_e": -0.81, "work_function_eV": 6.87, "largest_move_of_a_slab_atom_Å": 0.09, "the_last_copy's_wavenumbers_cm-1": "51 58 293 311 431 2174", "structure_Å": "C 4.23 2.46 1.69; N 4.49 2.27 2.81; C -0.59 5.43 1.69; N -0.33 5.25 2.81; C 7.90 8.40 1.69; N 8.15 8.21 2.81; C 3.08 11.37 1.69; N 3.33 11.19 2.81"}}, {"copies": 8, "per_nm²": 5.1, "each_further_copy_eV": {"rev-vdW-DF2": 2.5, "r²SCAN+rVV10": 2.7, "optB88-vdW": 2.34, "RPBE": 2.73, "range": "0.39 eV, 15% of their mean size (0.36 eV without RPBE)", "signs": "agree"}, "mean_of_all_copies_eV": {"rev-vdW-DF2": 2.43, "r²SCAN+rVV10": 2.63, "optB88-vdW": 2.27, "RPBE": 2.64}, "in_rev-vdW-DF2": {"copies_by_their_bonds": {"C to 1 Si": 8}, "bonds_to_the_slab_Å": {"C–Si": "1.82"}, "to_the_nearest_other_copy_Å": "3.88", "mean_bader_charge_e": -0.77, "work_function_eV": 8.03, "largest_move_of_a_slab_atom_Å": 0.07, "the_last_copy's_wavenumbers_cm-1": "48 56 280 300 439 2173", "structure_Å": "C -0.26 9.27 1.70; N -0.56 9.40 2.82; C 4.55 6.30 1.70; N 4.25 6.43 2.82; C 4.16 2.44 1.70; N 4.41 2.23 2.82; C 0.88 0.36 1.70; N 0.58 0.49 2.82; C 9.37 3.33 1.70; N 9.07 3.46 2.82; C 7.83 8.38 1.70; N 8.08 8.17 2.82; C 3.02 11.35 1.70; N 3.27 11.14 2.82; C -0.65 5.41 1.70; N -0.40 5.20 2.82"}}, {"copies": 9, "per_nm²": 5.7, "mean_of_all_copies_eV": {"rev-vdW-DF2": 2.53, "r²SCAN+rVV10": 2.74, "optB88-vdW": 2.38, "RPBE": 2.83}, "in_rev-vdW-DF2": {"copies_by_their_bonds": {"C to 1 Si": 7, "C to 1 Pt; N to 1 Si": 1, "C to 1 Pt and 1 Si; N to 1 Si": 1}, "bonds_to_the_slab_Å": {"C–Pt": "2.01 to 2.02", "C–Si": "1.83 to 2.42", "N–Si": "1.81 to 1.82"}, "to_the_nearest_other_copy_Å": "2.85 to 3.73", "mean_bader_charge_e": -0.77, "work_function_eV": 7.7, "largest_move_of_a_slab_atom_Å": 0.96, "the_last_copy_is_bonded": "C to 1 Si", "the_last_copy's_wavenumbers_cm-1": "49 72 288 314 434 2177", "structure_Å": "C 0.86 0.30 1.71; N 0.66 0.34 2.86; C 4.13 2.76 1.81; N 4.38 2.71 2.95; C 4.46 6.40 1.64; N 4.06 6.68 2.70; C -1.97 11.49 1.01; N -1.51 10.57 1.62; C 1.68 8.70 0.85; N 0.71 8.79 1.54; C 7.88 8.46 1.67; N 8.21 8.31 2.78; C 9.30 3.35 1.69; N 8.99 3.52 2.80; C -0.51 5.43 1.65; N -0.16 5.18 2.74; C 2.92 11.55 1.74; N 3.13 11.50 2.89"}}, {"copies": 10, "per_nm²": 6.3, "mean_of_all_copies_eV": {"rev-vdW-DF2": 2.62, "r²SCAN+rVV10": 2.85, "optB88-vdW": 2.47, "RPBE": 2.95}, "in_rev-vdW-DF2": {"copies_by_their_bonds": {"C to 1 Si": 7, "C to 1 Pt and 1 Si; N to 1 Si": 1, "C to 1 Pt": 1, "C to 1 Pt; N to 1 Si": 1}, "bonds_to_the_slab_Å": {"C–Pt": "2.00 to 2.03", "C–Si": "1.82 to 2.40", "N–Si": "1.79 to 1.80"}, "to_the_nearest_other_copy_Å": "2.86 to 3.71", "mean_bader_charge_e": -0.72, "work_function_eV": 7.91, "largest_move_of_a_slab_atom_Å": 0.96, "the_last_copy_is_bonded": "C to 1 Si", "the_last_copy's_wavenumbers_cm-1": "46 63 276 299 442 2168", "structure_Å": "C 1.76 8.73 0.88; N 0.80 8.86 1.58; C -0.46 5.29 1.62; N -0.07 4.92 2.66; C 8.90 -0.32 1.73; N 9.09 -0.35 2.88; C -2.52 7.75 1.27; N -2.94 7.60 2.35; C -1.94 11.54 1.02; N -1.40 10.67 1.64; C 9.33 3.36 1.68; N 9.01 3.51 2.79; C 0.86 0.32 1.71; N 0.66 0.41 2.86; C 7.44 8.62 1.74; N 7.27 8.63 2.90; C 4.14 2.76 1.81; N 4.40 2.72 2.95; C 4.40 6.44 1.61; N 3.89 6.72 2.63"}}, {"copies": 12, "per_nm²": 7.6, "mean_of_all_copies_eV": {"rev-vdW-DF2": 2.76, "r²SCAN+rVV10": 3.02, "optB88-vdW": 2.61, "RPBE": 3.21}, "in_rev-vdW-DF2": {"copies_by_their_bonds": {"C to 1 Si": 5, "C to 1 Pt; N to 1 Si": 4, "C to 1 Pt and 1 Si; N to 1 Si": 2, "C to 1 Pt": 1}, "bonds_to_the_slab_Å": {"C–Pt": "1.92 to 2.04", "C–Si": "1.83 to 2.41", "N–Si": "1.80 to 1.87"}, "to_the_nearest_other_copy_Å": "2.73 to 3.24", "mean_bader_charge_e": -0.72, "work_function_eV": 7.3, "largest_move_of_a_slab_atom_Å": 0.95, "the_last_copy_is_bonded": "C to 1 Pt and 1 Si; N to 1 Si", "the_last_copy's_wavenumbers_cm-1": "177 301 318 383 504 1873", "structure_Å": "C 1.05 0.39 1.72; N 0.93 0.51 2.88; C 3.18 11.48 1.64; N 3.66 11.33 2.69; C 1.99 8.76 0.92; N 1.03 8.86 1.64; C -2.70 7.77 1.10; N -3.73 7.98 1.65; C 4.62 6.55 1.74; N 4.32 6.87 2.82; C 6.99 1.79 1.08; N 6.48 1.61 2.12; C 8.19 5.19 0.91; N 8.83 4.27 1.32; C -1.80 11.42 1.02; N -1.27 10.52 1.59; C -1.74 5.20 2.28; N -2.30 5.14 3.30; C 3.76 2.83 1.85; N 3.53 2.98 2.99; C 1.86 5.15 0.79; N 0.82 5.26 1.34; C 6.43 9.99 0.86; N 7.00 9.20 1.57"}}, {"copies": 16, "per_nm²": 10.1, "mean_of_all_copies_eV": {"rev-vdW-DF2": 2.89, "r²SCAN+rVV10": 3.19, "optB88-vdW": 2.72, "RPBE": 3.38}, "in_rev-vdW-DF2": {"copies_by_their_bonds": {"C to 1 Si": 8, "C to 1 Pt; N to 1 Si": 6, "C to 1 Pt": 2}, "bonds_to_the_slab_Å": {"C–Pt": "1.99 to 2.02", "C–Si": "1.83 to 1.84", "N–Si": "1.83 to 1.85"}, "to_the_nearest_other_copy_Å": "2.72 to 2.81", "mean_bader_charge_e": -0.69, "work_function_eV": 8.22, "largest_move_of_a_slab_atom_Å": 0.62, "the_last_copy_is_bonded": "C to 1 Pt", "the_last_copy's_wavenumbers_cm-1": "110 139 311 345 405 2140", "structure_Å": "C 1.76 -0.59 2.12; N 2.09 -1.13 3.10; C 6.64 8.48 2.24; N 6.19 8.26 3.29; C 2.41 11.50 1.82; N 2.00 11.23 2.88; C 3.32 8.37 0.75; N 3.96 7.49 1.21; C 10.05 2.36 2.23; N 10.42 2.02 3.28; C -0.39 2.42 0.80; N 0.37 1.59 1.16; C -3.08 8.21 0.72; N -4.16 8.40 1.15; C 5.27 5.26 2.16; N 5.62 4.78 3.16; C 6.81 2.05 1.00; N 6.09 1.97 1.92; C 0.60 8.27 2.15; N 0.89 7.72 3.13; C 8.07 5.40 0.79; N 8.73 4.52 1.21; C -1.45 11.33 0.76; N -0.75 10.48 1.18; C -1.96 5.70 2.23; N -2.58 5.83 3.21; C 3.38 2.71 1.84; N 2.84 2.66 2.87; C 1.68 5.21 0.77; N 0.60 5.34 1.24; C 5.80 11.08 1.05; N 5.17 11.21 2.02"}}, {"copies": 17, "per_nm²": 10.8, "mean_of_all_copies_eV": {"rev-vdW-DF2": 3.1, "r²SCAN+rVV10": 3.4, "optB88-vdW": 2.94, "RPBE": 3.6}, "in_rev-vdW-DF2": {"copies_by_their_bonds": {"C to 1 Si": 8, "C to 1 Pt": 4, "C to 1 Pt; N to 1 Si": 4, "C to 1 Pt and 1 Si": 1}, "bonds_to_the_slab_Å": {"C–Pt": "2.00 to 2.35", "C–Si": "1.82 to 1.88", "N–Si": "1.83 to 1.84"}, "to_the_nearest_other_copy_Å": "2.56 to 3.02", "mean_bader_charge_e": -0.64, "work_function_eV": 8.62, "largest_move_of_a_slab_atom_Å": 0.84, "the_last_copy_is_bonded": "C to 1 Pt; N to 1 Si", "the_last_copy's_wavenumbers_cm-1": "193 315 340 395 506 2034", "structure_Å": "C 0.15 9.04 1.85; N 0.16 8.66 2.95; C 7.86 6.01 1.16; N 8.12 5.84 2.28; C 9.27 3.41 2.21; N 9.17 3.08 3.32; C 6.58 8.65 2.13; N 6.02 8.79 3.14; C 3.00 8.61 1.00; N 3.27 8.06 2.00; C 2.98 2.64 2.26; N 2.59 2.66 3.36; C 1.05 0.09 1.80; N 0.84 -0.16 2.92; C 4.98 5.80 1.84; N 4.90 5.34 2.90; C 5.41 10.88 0.78; N 4.35 11.13 1.23; C -1.95 11.64 1.08; N -1.79 11.08 2.08; C 1.80 11.69 2.04; N 1.19 11.93 3.01; C -1.68 6.20 2.35; N -2.32 6.37 3.31; C -3.06 8.38 0.78; N -4.12 8.64 1.21; C 1.94 5.56 0.76; N 0.95 6.08 1.17; C -0.30 3.76 1.41; N -0.08 3.60 2.55; C 10.96 2.19 0.53; N 11.82 1.51 0.97; C 6.54 2.27 0.77; N 5.47 2.54 1.19"}}, {"copies": 18, "per_nm²": 11.4, "mean_of_all_copies_eV": {"rev-vdW-DF2": 3.29, "r²SCAN+rVV10": 3.59, "optB88-vdW": 3.13, "RPBE": 3.8}, "in_rev-vdW-DF2": {"copies_by_their_bonds": {"C to 1 Si": 8, "C to 1 Pt": 6, "C to 1 Pt; N to 1 Si": 2, "C to 1 Pt and 1 Si": 1, "N to 1 Si": 1}, "bonds_to_the_slab_Å": {"C–Pt": "1.98 to 2.08", "C–Si": "1.82 to 2.19", "N–Si": "1.73 to 1.83"}, "to_the_nearest_other_copy_Å": "2.57 to 2.92", "mean_bader_charge_e": -0.58, "work_function_eV": 9.06, "largest_move_of_a_slab_atom_Å": 0.98, "the_last_copy_is_bonded": "N to 1 Si", "the_last_copy's_wavenumbers_cm-1": "151 211 255 299 526 1938", "structure_Å": "C 7.21 1.65 1.20; N 6.94 1.41 2.31; C 5.09 6.32 1.80; N 5.35 6.36 2.94; C -1.79 11.97 1.19; N -1.49 11.72 2.29; C 2.35 2.53 2.17; N 1.92 2.43 3.25; C 7.63 5.61 0.92; N 8.01 4.66 1.51; C 1.66 5.49 0.73; N 0.59 5.82 1.12; C -0.71 3.37 1.24; N -0.49 3.46 2.38; C 2.82 8.44 0.86; N 2.87 7.70 1.76; C 2.96 11.32 1.79; N 3.10 10.97 2.89; C -4.86 11.71 1.75; N -4.94 11.27 2.83; C 9.84 2.90 2.20; N 9.95 2.54 3.31; C 8.00 8.31 2.02; N 7.98 7.86 3.10; C 11.27 0.86 0.71; N 11.74 0.70 1.77; C 0.22 9.18 1.80; N 0.25 9.09 2.96; C -2.09 5.85 2.13; N -2.81 5.90 3.04; C 5.98 9.86 0.80; N 5.42 9.49 1.76; C -2.50 8.52 0.96; N -2.81 9.09 1.93; C 5.45 3.50 2.49; N 4.78 3.20 1.54"}}], "denser_layers": "With 19 copies DFT's relaxations left no such layer: two copies came within bonding distance (4 starts); one of the slab's atoms left its site (2 starts). Beyond 16 in the cell further copies bind over 3.5 eV more weakly than a lone one in rev-vdW-DF2, so those rows are forced packings. A real layer may saturate well before that, or take up more by rebuilding the face further.", "unevenness": "In rev-vdW-DF2 these counts lie above patches of a thinner and a denser layer: 12 (0.30 eV a cell). Either the copies gather into islands, or the denser layer rebuilds the face, or the cell or the search missed a lower arrangement.", "lower_structures": ["In rev-vdW-DF2, with 17 in the cell, a start in which one of the slab's atoms left its site ended 1.58 eV a cell lower, so that layer is at best metastable.", "In rev-vdW-DF2, with 18 in the cell, a start in which one of the slab's atoms left its site ended 7.21 eV a cell lower, so that layer is at best metastable."], "whether_the_methods_agree_on_further_copies": {"margin_eV": 0.05, "on_each_member's_sign": {"agree": 3, "disagree": 0}, "on_each_pair's_order": {"agree": 3, "disagree": 0}}, "doubts": ["Some of these results are doubtful; see the notes after them."], "notes_on_the_results": {"doubts": ["With 9, 10, 12, 17, 18 in the cell, atoms of the slab move by up to 1.0 Å, which the listed structures don't show. So those energies include a lifting of atoms or a rebuilding of the face, which wasn't searched for itself. They can lie several eV a cell above the lowest, so no further copy's energy is listed between such a row and the next."]}, "run_times": ["a search for a fragment's layers with the learned potential PET-MAD (136 atoms): 6,386 s on 16 vCPUs (AMD EPYC).", "anneals by molecular dynamics, and relaxations with a learned potential, and not DFT, 10 runs (98 to 134 atoms): 28 to 102 s each on one shared H100.", "relaxations with a learned potential, and not DFT, 10 runs (98 to 134 atoms): 1 to 6 s each on one shared H100.", "rev-vdW-DF2 relaxation of a slab in our DFT code, 43 runs (96 to 134 atoms): 43 to 1,092 s each on 16 vCPUs (AMD EPYC, Intel Xeon).", "rev-vdW-DF2 single point on a slab in our DFT code, with a search for lower electronic states, 11 runs (96 to 132 atoms): 25 to 578 s each on 16 vCPUs (AMD EPYC).", "r²SCAN+rVV10 single point on a slab in our DFT code, with a search for lower electronic states, 10 runs (96 to 132 atoms): 137 to 310 s each on 16 vCPUs (AMD EPYC, Intel Xeon).", "optB88-vdW single point on a slab in our DFT code, with a search for lower electronic states, 10 runs (96 to 132 atoms): 42 to 115 s each on 16 vCPUs (AMD EPYC, Intel Xeon).", "RPBE single point on a slab in our DFT code, with a search for lower electronic states, 10 runs (96 to 132 atoms): 25 to 120 s each on 16 vCPUs (AMD EPYC).", "rev-vdW-DF2 force constants of an adsorbate by finite differences in our DFT code, 9 runs (98 to 132 atoms): 336 to 516 s each on 16 vCPUs (AMD EPYC)."]}